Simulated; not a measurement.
{"formula": "CdOsBr6", "space_group": "C2/m", "property": "orbital make-up of the electronic states", "method": {"name": "r²SCAN+rVV10, with Löwdin's projections of the states", "program": "our DFT code", "known_error": "In our tests on 61 crystals, our DFT code and VASP agreed within 0.05 eV on a centre and 1 point on a share nine times in ten, but another choice of orbitals often changes a share by 10 to 60% of itself, and typically moves a centre by 0.1 eV, or by 0.3 for an early metal's d and 0.7 for a metal's p."}, "notes": ["Our DFT code projects the states on free atoms' orbitals, made orthogonal by Löwdin's method, and our own script averages over energy, so counts and shares are approximate.", "A shell's centre is the mean energy of the middle 80% of its filled states, over all its element's atoms, and its marks are the means around their 10% and 90% points. Its count includes its share of the bonds, so a formally empty shell has one too.", "In our tests against measurement (in arXiv:1505.05245 and arXiv:2007.11150), r²SCAN put the d states of Zn and Cd 1.6 to 3.2 eV too high.", "Energies are from the valence-band top, and states are counted down to −12 eV, or −17 for Cd 4d and Br 4p. A shell may have gaps between its marks, so its centre is a mean and needn't be a level. Weight in a distant band can pull a mark far out, and the centre too.", "The shares of the highest filled and the lowest empty state are means over any states that are degenerate with them. Those within 0.3 eV can differ, since a flatter band nearby can outweigh that state.", "The rest of the states lies in shells that aren't named, such as most elements' outer s, or in no orbital, as between the atoms. Most metals' empty p shells aren't projected on, so their neighbours' counts and shares take in part of that weight.", "These states are calculated without spin–orbit coupling, which would split Br 4p and Os 5d.", "The remaining notes are on the crystal's structure and ground state.", "Without a U, the gap in r²SCAN+rVV10 of a compound with moments on an open d shell can be several times too narrow.", "With spin–orbit coupling a gap in r²SCAN+rVV10 is usually too narrow, so it needn't be nearer the real one than the gap without.", "The magnetic orders were compared without spin–orbit coupling, which is strong on Os, and can change which is lowest.", "r²SCAN+rVV10 can choose the wrong magnetic order, or give one to a crystal that really has none."], "caution": "The crystal's structure or ground state is in some doubt; see the notes after the results.", "structure": {"cell": {"a": 6.686, "b": 11.091, "c": 6.605, "beta": 109.97}, "sites": [["Cd", "2a", 0, 0, 0], ["Os", "2d", 0, 0.5, 0.5], ["Br", "4i", 0.2722, 0, 0.7202], ["Br", "8j", 0.2291, 0.3409, 0.7379]], "relaxed_in": "r²SCAN+rVV10", "starting_structure": "a calculated one from the Alexandria database"}, "values": {"filled_shells": {"Cd 4d": {"electrons_per_atom": 10.0, "centre_eV": -8.12, "lower_mark_eV": -8.2, "upper_mark_eV": -7.9}, "Os 5d": {"electrons_per_atom": 6.3, "centre_eV": -2.95, "lower_mark_eV": -4.8, "upper_mark_eV": -0.4}, "Br 4p": {"electrons_per_atom": 5.3, "centre_eV": -2.57, "lower_mark_eV": -4.8, "upper_mark_eV": -0.9}}, "shares_within_0.3_eV_of_the_valence_band_top_percent": {"Os 5d": 66, "Br 4p": 30, "the rest": 4}, "shares_within_0.3_eV_of_the_conduction_band_bottom_percent": {"Os 5d": 65, "Br 4p": 33, "the rest": 2}, "shares_of_the_highest_filled_state_percent": {"Os 5d": 67, "Br 4p": 32, "the rest": 2}, "shares_of_the_lowest_empty_state_percent": {"Os 5d": 67, "Br 4p": 31, "the rest": 2}}, "ground_state": {"method": "r²SCAN+rVV10", "program": "our DFT code", "energy_above_hull_meV_per_atom": 47, "magnetic_order": "antiferromagnetic"}, "notes_on_the_results": {"notes": ["The remaining notes are on the crystal's structure and ground state.", "By the formula's charges, its Os has four 5d electrons, and in an octahedron spin–orbit coupling usually leaves such an ion with no moment (J = 0). So the real crystal may well have no moments on Os, and no order of them. In our tests K₂OsBr₆ and Ba₂YIrO₆ kept their moments even with the coupling, though both are really non-magnetic (Warzanowski et al., doi:10.1103/PhysRevB.108.125120, 2023; and Hammerath et al., arXiv:1707.06027, 2017)."]}, "run_times": {"this_property": ["Our DFT code, r²SCAN+rVV10 single point with density of states (16 atoms, 60 k-points, 432-point k-mesh for the density of states, spin-polarised): 1.8 min on 16 vCPUs (Intel Xeon)."]}}